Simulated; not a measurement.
{"formula": "Ag3ZrF7", "space_group": "Cm", "property": "lattice thermal conductivity", "of": {"temperature_K": 300}, "method": {"name": "harmonic phonons by finite displacements in r²SCAN", "program": "Our DFT code for the forces and phonopy 4.13 for the interpolation, with our own scripts for the force constants and sums", "known_error": "In our tests of r²SCAN, 11 of 136 crystals with a measured structure had an imaginary mode, and in 7 crystals whose lowest mode was at 20i to 73i cm⁻¹, VASP's lay within 9 cm⁻¹ of it."}, "notes": ["Wavevectors q are in the reciprocal axes of the conventional cell.", "The remaining notes are on the crystal's structure and ground state.", "r²SCAN puts Cu's and Ag's filled d levels too high, so such a compound's gap is typically 1 to 2 eV too narrow, and can close."], "values": {"conductivity_W_per_m_K": null}, "structure": {"cell": {"a": 7.73, "b": 7.612, "c": 6.272, "beta": 119.99}, "sites": [["Ag", "2a", 0, 0, 0], ["Ag", "4b", 0.0103, 0.214, 0.6062], ["Zr", "2a", 0.5563, 0, 0.1073], ["F", "2a", 0.3392, 0, 0.2043], ["F", "2a", 0.6304, 0, 0.8292], ["F", "2a", 0.8697, 0, 0.2804], ["F", "4b", 0.1453, 0.2884, 0.338], ["F", "4b", 0.3651, 0.1892, 0.8626]], "relaxed_in": "r²SCAN", "starting_structure": "a calculated one from the Alexandria database"}, "ground_state": {"method": "r²SCAN", "program": "our DFT code", "energy_above_hull_meV_per_atom": 15, "magnetic_order": "none"}, "notes_on_the_results": {"notes": ["No conductivity was calculated, since the Boltzmann equation needs every phonon to be real.", "There are imaginary modes at 1 of the 7 wavevectors that were calculated. The lowest calculated mode is 12i cm⁻¹ at q = (0, 0, 1/5). It has 57% of its kinetic energy on Ag, 32% on F and 11% on Zr, and moves the atoms mostly along b. F moves furthest. So the crystal would probably distort at 0 K, unless zero-point motion prevents it. Heat can make such a structure stable, which harmonic phonons can't show."]}, "run_times": {"this_property": ["Our DFT code, r²SCAN single point, 2 runs (11 atoms): 22 s (160 k-points) and 27 s (192 k-points) on 4 vCPUs (AMD EPYC).", "Our DFT code, r²SCAN single point, 180 runs: from 6 s (11 atoms, 192 k-points) to 61 s (55 atoms, 32 k-points) on 16 vCPUs (AMD EPYC), summing to 61 min.", "Our DFT code, r²SCAN DFPT permittivity and Born charges with their ground state (11 atoms, 100 k-points, further k-points of its own for the field's response): 29 s on 16 vCPUs (AMD EPYC).", "phonopy, phonon spectrum and thermal properties from given force constants (11 atoms): 5 s on 4 vCPUs (AMD EPYC).", "phonopy, phonon density of states from given force constants (11 atoms): 3 s on 4 vCPUs (AMD EPYC).", "Together these used 16 vCPU-hours."]}}